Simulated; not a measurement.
{"formula": "Mg2MnPt9", "space_group": "P4/mmm", "property": "magnetocrystalline anisotropy and orbital moments", "method": {"name": "r²SCAN with spin–orbit coupling, in the projected form, by second variation, summed by tetrahedra", "program": "dft", "known_error": "On 20 ferromagnetic metals in our tests, given their measured structures and orders, it had the measured easy direction for 16 and the anisotropy constant within a factor of two for 10, but another order can reverse its sign. r²SCAN has no unique form for spins that can tilt. On 60 random magnets with small cells, in the DFT code but with smearing, older PAW data and coarser k-meshes, the spin–orbit part in its multicollinear form, which we trust less, differed from the projected form's by a median of 21%, and had the other sign for 6. In the projected form, second variation came within 10% of self-consistent runs for 56 of the 58 of those that had both."}, "notes": ["With so heavy an element, second variation can be a third off a self-consistent result.", "The anisotropy is for 0 K, and includes the dipolar energy. We haven't tested the orbital moments against measurements.", "An element's sites are numbered as they come in the structure.", "The remaining notes are on the crystal's structure and ground state.", "r²SCAN can give a metal moments that are too large, or that the real one lacks, and can choose the wrong order."], "caution": "The crystal's structure or ground state is in some doubt; see the notes after the results.", "values": {"anisotropy_constant_MJ_per_m3": -0.62, "anisotropy_energy_meV_per_magnetic_atom": -0.7, "easy_plane_at_right_angles_to": "c", "direction_is_clear_of_the_k_point_error": true, "field_that_turns_it_out_of_the_plane_T": 5.9, "spin_magnetisation_T": 0.26, "orbital_moments_μB": {"spins along c": {"Mn": 0.023, "Pt1": 0.009, "Pt2": 0.011, "Pt3": 0.003}, "spins along a": {"Mn": 0.026, "Pt1": 0.0, "Pt2": 0.015, "Pt3": 0.007}}}, "structure": {"cell": {"a": 3.921, "c": 11.768}, "sites": [["Mg", "2g", 0, 0, 0.3334], ["Mn", "1a", 0, 0, 0], ["Pt", "1c", 0.5, 0.5, 0], ["Pt", "2e", 0, 0.5, 0.5], ["Pt", "2h", 0.5, 0.5, 0.3326], ["Pt", "4i", 0, 0.5, 0.1649]], "relaxed_in": "r²SCAN", "starting_structure": "a calculated one from the Alexandria database"}, "ground_state": {"method": "r²SCAN", "program": "dft", "energy_above_hull_meV_per_atom": 0, "magnetic_order": "ferromagnetic", "kind_of_order_is_decided_in_this_method": false}, "notes_on_the_results": {"notes": ["Spin–orbit coupling is added to the collinear state by second variation. In r²SCAN the spin moments within atomic spheres are Mn 4.05, Pt1 0.12, Pt2 −0.06, Pt3 −0.04, Pt4 0.07 μB.", "The spins lie in the plane at right angles to c. Along c they cost 0.70 meV per magnetic atom more, so K = −0.62 MJ/m³, to within about 0.05 from the k-points and how they are summed.", "In meV per magnetic atom, the energy along a less that along c is made of −0.68 from spin–orbit coupling in second variation with smearing, +0.06 from removing the smearing and −0.08 from the dipolar fields between the atoms (without a sample's shape). Half the change in each element's spin–orbit energy is Mg +0.00, Mn +0.15, Pt −0.40. That splits what two elements cause together equally between them, and would add up to the first part if second order were exact. Here the shares add up to −0.25, which is far from it, so they are at best a rough guide to which element causes the anisotropy.", "Orbital moments are means over a site's atoms, projected on orthogonalised (Löwdin) atomic orbitals, in second variation, and positive where parallel to the atom's spin.", "As a magnet it has no easy axis, and so no magnetic hardness.", "The dipolar part is summed over the spin density of the run without spin–orbit coupling. It leaves out each atom's field on itself, taking an atom to be all the points that lie nearest to it.", "In its projected form, r²SCAN sees the spin density only along the direction that is being tested, so a tilt of the spins away from that direction has no exchange field.", "By the DFT code's own check, second variation's spin–orbit part may be off even in sign, through terms of higher order in the coupling or too coarse a k-mesh.", "The finest k-mesh has 5,400 points. The directions' energies are summed on it by tetrahedra, which have no smearing but converge more slowly with the k-mesh. The density, the spin and orbital moments and the elements' shares have a Gaussian smearing of 0.1 eV. The PAW data and the cutoff, of 627 eV, are the defaults of the DFT code.", "The remaining notes are on the crystal's structure and ground state.", "The magnetic order is undecided, since the lowest states are too close to rank with confidence."]}, "run_times": {"this_property": ["r²SCAN single point (12 atoms, 200 k-points, spin-polarised): 36 s on 4 vCPUs (Intel Xeon).", "NumPy and SciPy, dipolar sum over the spin density: 9 s on 4 vCPUs (Intel Xeon).", "r²SCAN single point with force-theorem magnetic anisotropy, continued from the converged state, 2 runs (12 atoms, 200 k-points, spin-polarised): 5.5 min (1,600-point k-mesh for the non-self-consistent bands) and 8.5 min (5,400-point k-mesh for the non-self-consistent bands) on 4 vCPUs (Intel Xeon).", "Together these used 59 vCPU-minutes."]}}